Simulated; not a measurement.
{"formula": "ScHfTi", "space_group": "P-6m2", "property": "electric field gradients and quadrupole couplings", "method": {"name": "r²SCAN", "program": "dft", "known_error": "In our tests on 74 crystals, none a known magnet or with a U, 83 quadrupole couplings lay typically 10% from the measured ones, but small ones can be far off, and in four salts with nearly degenerate d orbitals Fe's Mössbauer splittings were mostly 1.6 to 3 times too large."}, "notes": ["The gradients are for atoms at rest. Vzz is the tensor's principal value of largest size. A coupling is the size of eQVzz/h, for the isotope's tabulated quadrupole moment Q (Stone, IAEA, INDC(NDS)-0833, 2021).", "Spin–orbit coupling is left out, which can move the gradients at and beside Hf. In our tests it moved some heavy elements' by next to nothing, and Bi's in Bi₂Se₃ by over half.", "The gradients are those of the magnetic state, whose order, uneven filling of the orbitals or slight distortion can give a site a gradient or an asymmetry that the structure's symmetry forbids. Where it makes a site's atoms differ, the largest is given. An NQR line leaves out the hyperfine field of that order, which would split it.", "The remaining notes are on the crystal's structure and ground state.", "r²SCAN can give a metal moments that are too large, or that the real one lacks, and can choose the wrong order."], "caution": "Some of these results are doubtful; see the notes after them.", "structure": {"cell": {"a": 4.854, "c": 3.07}, "sites": [["Sc", "1a", 0, 0, 0], ["Hf", "1d", "1/3", "2/3", 0.5], ["Ti", "1e", "2/3", "1/3", 0]], "relaxed_in": "r²SCAN", "starting_structure": "a calculated one from the Alexandria database"}, "values": {"sites": {"Sc": {"Vzz_1e21_V_per_m2": -0.13, "asymmetry": 0.0, "Vzz_axis": "along c (towards a neighbouring Sc)", "isotope": "45Sc", "quadrupole_coupling_size_MHz": 0.713, "highest_NQR_line_MHz": 0.153}, "Hf": {"Vzz_1e21_V_per_m2": -15.0, "asymmetry": 0.0, "isotope": "177Hf", "quadrupole_coupling_size_MHz": 1224, "highest_NQR_line_MHz": 262}, "Ti": {"Vzz_1e21_V_per_m2": -2.48, "asymmetry": 0.0, "isotope": "49Ti", "quadrupole_coupling_size_MHz": 14.8, "highest_NQR_line_MHz": 3.17}}}, "ground_state": {"method": "r²SCAN", "program": "dft", "energy_above_hull_meV_per_atom": 68, "magnetic_order": "ferromagnetic"}, "notes_on_the_results": {"notes": ["At Hf and Ti, a coarser mesh of k-points may change the gradient by up to a quarter, or by 0.04 × 10²¹ V/m² where it is small."]}, "run_times": {"this_property": ["r²SCAN single point with electric field gradients (3 atoms, 19,044 k-points, spin-polarised): 2.4 min on 16 vCPUs (Intel Xeon).", "r²SCAN single point with electric field gradients (3 atoms, 7,803 k-points, spin-polarised): 3.0 min on 4 vCPUs (Intel Xeon).", "Together these used 50 vCPU-minutes."]}}